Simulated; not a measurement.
{"formula": "C15H8Cl4N2O", "space_group": "P-1", "property": "orbital make-up of the electronic states", "method": {"name": "r²SCAN+rVV10, with Löwdin's projections of the states", "program": "our DFT code", "known_error": "In our tests on 61 crystals, our DFT code and VASP agreed within 0.05 eV on a centre and 1 point on a share nine times in ten, but another choice of orbitals often changes a share by 10 to 60% of itself, and typically moves a centre by 0.1 eV, or by 0.3 for an early metal's d and 0.7 for a metal's p."}, "notes": ["Our DFT code projects the states on free atoms' orbitals, made orthogonal by Löwdin's method, and our own script averages over energy, so counts and shares are approximate.", "A shell's centre is the mean energy of the middle 80% of its filled states, over all its element's atoms, and its marks are the means around their 10% and 90% points. Its count includes its share of the bonds, so a formally empty shell has one too.", "Energies are from the valence-band top, and states are counted down to −12 eV. A shell may have gaps between its marks, so its centre is a mean and needn't be a level. Weight in a distant band can pull a mark far out, and the centre too.", "The shares of the highest filled and the lowest empty state are means over any states that are degenerate with them. Those within 0.3 eV can differ, since a flatter band nearby can outweigh that state.", "The rest of the states lies in shells that aren't named, such as most elements' outer s, or in no orbital, as between the atoms.", "The remaining notes are on the crystal's structure and ground state.", "In a crystal of molecules, the gap in r²SCAN+rVV10 was typically 35 to 45% narrower than by G₀W₀ in our tests."], "caution": "Some of these results are doubtful; see the notes after them.", "values": {"filled_shells": {"C 2p": {"electrons_per_atom": 2.6, "centre_eV": -5.23, "lower_mark_eV": -9.8, "upper_mark_eV": -1.0}, "H 1s": {"electrons_per_atom": 0.7, "centre_eV": -6.02, "lower_mark_eV": -10.2, "upper_mark_eV": -3.3}, "O 2p": {"electrons_per_atom": 4.7, "centre_eV": -3.37, "lower_mark_eV": -6.9, "upper_mark_eV": -0.5}, "N 2p": {"electrons_per_atom": 3.6, "centre_eV": -5.15, "lower_mark_eV": -10.6, "upper_mark_eV": -0.8}, "Cl 3p": {"electrons_per_atom": 5.1, "centre_eV": -3.33, "lower_mark_eV": -6.7, "upper_mark_eV": -1.5}}, "shares_within_0.3_eV_of_the_valence_band_top_percent": {"C 2p": 60, "Cl 3p": 19, "O 2p": 12, "N 2p": 8, "H 1s": 1, "the rest": 1}, "shares_within_0.3_eV_of_the_conduction_band_bottom_percent": {"C 2p": 58, "N 2p": 28, "O 2p": 6, "Cl 3p": 2, "H 1s": 2, "the rest": 4}, "shares_of_the_highest_filled_state_percent": {"C 2p": 55, "Cl 3p": 17, "O 2p": 15, "N 2p": 12, "the rest": 1}, "shares_of_the_lowest_empty_state_percent": {"C 2p": 61, "N 2p": 25, "O 2p": 7, "H 1s": 2, "Cl 3p": 1, "the rest": 4}}, "structure": {"cell": {"a": 7.342, "b": 8.104, "c": 11.832, "alpha": 83.64, "beta": 86.11, "gamma": 84.71}, "sites": [["C", "2i", 0.0634, 0.0994, 0.124], ["C", "2i", 0.0877, 0.6971, 0.0066], ["C", "2i", 0.0992, 0.8107, 0.9096], ["C", "2i", 0.0771, 0.329, 0.9324], ["C", "2i", 0.1906, 0.4161, 0.5973], ["C", "2i", 0.1963, 0.3629, 0.4902], ["C", "2i", 0.231, 0.1215, 0.0653], ["C", "2i", 0.2346, 0.238, 0.9699], ["C", "2i", 0.2482, 0.5722, 0.6114], ["C", "2i", 0.2787, 0.8344, 0.8445], ["C", "2i", 0.259, 0.4657, 0.3944], ["C", "2i", 0.2919, 0.7708, 0.7294], ["C", "2i", 0.3186, 0.6702, 0.5152], ["C", "2i", 0.3221, 0.6179, 0.4066], ["C", "2i", 0.3802, 0.8751, 0.6355], ["H", "2i", 0.0847, 0.4216, 0.8592], ["H", "2i", 0.1412, 0.3379, 0.6712], ["H", "2i", 0.2118, 0.6255, 0.0343], ["H", "2i", 0.3055, 0.9657, 0.8322], ["H", "2i", 0.3542, 0.0497, 0.0938], ["H", "2i", 0.389, 0.7679, 0.8938], ["H", "2i", 0.3739, 0.6956, 0.3332], ["H", "2i", 0.4433, 0.8889, 0.4621], ["O", "2i", 0.4478, 0.0057, 0.6494], ["N", "2i", 0.2337, 0.6279, 0.7172], ["N", "2i", 0.3828, 0.8182, 0.5315], ["Cl", "2i", 0.0587, 0.9554, 0.2441], ["Cl", "2i", 0.1245, 0.171, 0.4737], ["Cl", "2i", 0.2577, 0.4029, 0.2599], ["Cl", "2i", 0.4434, 0.272, 0.8957]], "relaxed_in": "r²SCAN+rVV10", "starting_structure": "a measured one from the Crystallography Open Database"}, "ground_state": {"method": "r²SCAN+rVV10", "program": "our DFT code", "energy_above_hull_meV_per_atom": 260, "magnetic_order": "none"}, "notes_on_the_results": {"notes": ["What a shell has below the lowest energy that is counted, as in the 2s bands of N, O and F, is left out, so its count can be short. That limit may run through a band here, so the marks and centres of H 1s and N 2p may depend on it.", "The remaining notes are on the crystal's structure and ground state.", "Its volume ends 7% smaller than in the measured structure from which it began. The calculation leaves out thermal and zero-point expansion."]}, "run_times": {"this_property": ["Our DFT code, r²SCAN+rVV10 single point with density of states (60 atoms, 36 k-points, 280-point k-mesh for the density of states): 4.0 min on 16 vCPUs (Intel Xeon)."]}}